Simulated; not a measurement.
{"formula": "Sr2TiO4", "space_group": "I4/mmm", "property": "the optical frequencies, with the atoms that move in each", "method": {"name": "lattice dynamics at Γ, starting from the crystal as relaxed in vdW-DF2", "program": "VASP 6.6.1", "run_in": "vdW-DF2", "as_run": ["VASP calculated the vibrations at Γ from displacements in vdW-DF2, for the relaxed crystal."], "in_general": "The harmonic frequencies at the zone centre of the primitive cell are calculated in the ground state's own method and magnetic order, for a metal or an insulator. They leave out the longitudinal shift, anharmonicity and the rest of the zone, so they can't show that a crystal is stable. Against 15 or more crystals' measurements, r²SCAN's and HSE06's highest frequency was typically 2 or 3% off, more if soft. Our DFT code gives the force constants, or VASP the forces on displaced atoms, from which our own scripts take them. The scripts impose the crystal's symmetry and the acoustic sum rule, and find the modes."}, "notes": ["VASP calculated the vibrations at Γ from displacements in vdW-DF2, for the relaxed crystal."], "structure": {"cell": {"a": 3.967, "c": 12.874}, "sites": [["Sr", "4e", 0, 0, 0.3539], ["Ti", "2a", 0, 0, 0], ["O", "4c", 0, 0.5, 0], ["O", "4e", 0, 0, 0.1583]], "relaxed_in": "vdW-DF2", "starting_structure": "a measured one from the Crystallography Open Database"}, "values": {"lowest_optical_vibration_at_Γ_in_cm⁻¹": 89, "highest_vibration_at_Γ_without_the_longitudinal_shift_in_cm⁻¹": 520}, "notes_on_the_results": {"notes": ["Optical vibrations at Γ in cm⁻¹, each with the element that has the largest share of its kinetic energy: 89 (×2, 72% O), 111 (×2, 99% Sr), 162 (×2, 62% Ti), 194 (99% Sr), 201 (39% O), 226 (×2, 98% O), 267 (×2, 99% O), 291 (100% O), 309 (51% Ti), 468 (90% O), 509 (×2, 100% O), 520 (99% O). In a polar crystal these are the transverse frequencies.", "Each element's frequency in cm⁻¹, if one of its atoms moved in every primitive cell, all in step, with the other atoms held, as a root mean square over sites and directions: Sr 129, Ti 197 and O 340. That leaves out the forces between an atom and its own copies, the nearest 4.0 Å away, so an atom that moved alone could be far faster. The root mean square of all the frequencies at Γ, with the three acoustic ones as zero, is 276 cm⁻¹."]}, "run_times": {"this_calculation": ["VASP, vdW-DF2 forces in one displaced cell for Γ phonons, 10 runs (7 atoms, 147 k-points): 73 s to 2.8 min each on 16 vCPUs, summing to 17 min."]}}